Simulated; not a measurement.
{"material": "amorphous SiO₂/largely crystalline HfO₂ with an oxide layer of 50% Ce and 50% Cs, at 3.6×10¹⁴ cations/cm²", "family": "thinner and thicker dipole layers between amorphous silica and largely crystalline hafnia", "design": {"dopant": "Ce", "codopant": "Cs", "share": 50, "cations": 4}, "added_cations_1e14_per_cm2": {"Ce": 1.81, "Cs": 1.81}, "method": "Learned potentials made this structure. NEP89 quenched the two films, and PET-MAD relaxed them, and then, with every mass set to 25 u, melted the middle of the stack at 5000 K, held it at 3200 K for 4.5 ps, cooled it to 1400 K in 9 ps and then to 100 K, and relaxed it. r²SCAN at 500 eV (PAW, Γ point, dipole correction) then relaxed it for up to 12 steps, towards 0.12 eV/Å. Atoms tagged 0 stayed where the potentials put them, and those tagged 2 moved as one body. The undoped stacks' and crystalline oxides' values were calculated beforehand in the DFT code, with the same PAW files. A threshold shift is the vacuum step of a blank, which is the same stack with a layer of HfO₂, less this stack's. The blank's layer has as many cations as this one. What HSE06 adds to the blank is taken from a blank with eight. No cell was tested for whether bonds still join the silica to the hafnia.", "check_against_measurements": "At this dose the method failed its check. With La, Al and Y, mean shifts from the blank were 0.165 V off, where predicting no shift gives 0.166, though the three came out in the measured order. From the stack with no layer, which wasn't the check's zero, they were 0.05 V off. The measured values were interpolated or scaled from other doses, and the other elements and quantities are unchecked at this one. No measured shift was compared for Ce. No measured shift was compared for Cs.", "limits": "There is no silicon channel, gate metal or fixed charge, and the layer was put at the interface by hand. The potentials have no explicit long-range electrostatics. PET-MAD's energies favour large dipoles more than r²SCAN's do, so it probably exaggerates differences between layers. The slab's free faces can set its gap. The melt's height is fixed by an assumed volume for each oxide, which the added thickness mostly repeats.", "note": "This is one small glass. Its step scatters from glass to glass by 0.6 to 1.2 V, depending on the layer, so only the mean of many is a prediction. A state's shares are as the DFT code divides it among the atoms, and another division would give other shares.", "zero_of_the_shifts": "The blank only adds HfO₂ to HfO₂, which should shift nothing, yet its vacuum step lies 0.21 ± 0.05 V from that of the stack with no layer, for an unknown cause. So the zero of these shifts is unsure by about that much, and those from the blank were mostly more negative than the measured ones.", "threshold_shift_of_all_cells_V": {"mean": -0.886, "standard_error": 0.075, "cells": 119, "mean_from_the_stack_with_no_layer": -0.658}, "r2SCAN": {"vacuum_step_hafnia_less_silica_eV": -0.7, "slab_gap_eV": 1.802, "highest_filled_state_shares": {"Si": 0.0, "O": 0.95, "Hf": 0.05, "Ce": 0.0, "Cs": 0.0}, "lowest_empty_state_shares": {"Si": 0.0, "O": 0.04, "Hf": 0.0, "Ce": 0.95, "Cs": 0.0}, "threshold_shift_V": -0.845, "largest_force_left_eV_per_angstrom": 0.117, "dopants": {"Ce": {"effective_coordination_number": 5.29, "oxygen_bond_angstrom": 2.25, "share_of_its_oxygens_on_Si": 0.33, "share_of_its_oxygens_on_Hf": 0.67}, "Cs": {"effective_coordination_number": 7.23, "oxygen_bond_angstrom": 3.192, "share_of_its_oxygens_on_Si": 0.69, "share_of_its_oxygens_on_Hf": 0.46}}, "Si_O_Si_bridges": 44, "oxygens_on_one_Si": 8, "O_O_bonds": 0}, "structure_from_the_learned_potentials": {"cell_angstrom": [10.5, 10.5, 28.0], "elements": "Si O Si Si Si O O O O Si O O Si O O O O O Si O O Si O O Si Si O Si O Si O O O O Si O O Si O Si O O O Si Si O Si Si Si O Si O O O Si O O O O O O O O Si O O O O O Si O O O Hf Hf Hf Hf Hf Hf O Hf O Hf O O O O O Hf Hf O O O O Hf O O O Hf O O O O O Hf O O O O Hf Hf Hf Hf O O O O O O O O Hf O Hf O O O Hf O O O O Hf O O O O Hf O Hf O O Hf O O Ce O O Cs O O Cs Ce", "tags": "111101100011101111100011001001100010010001111001001111000110010000110111121221211111212122211222211112121211212212112211112112211122112222221222111111111", "positions_angstrom": [[9.099, 8.636, 11.507], [8.257, 9.462, 12.566], [5.101, 7.046, 13.131], [2.422, 7.537, 9.358], [8.864, 7.868, 6.236], [6.945, 1.257, 12.472], [1.549, 6.826, 10.546], [5.533, 2.681, 6.574], [7.373, 4.471, 5.934], [2.384, 2.802, 8.789], [1.204, 7.019, 13.163], [9.318, 4.019, 10.104], [5.401, 4.478, 11.566], [10.433, 10.126, 8.464], [5.07, 10.308, 10.502], [9.166, 1.418, 9.71], [8.35, 8.664, 10.085], [3.429, 1.8, 9.57], [7.522, 7.596, 9.189], [9.747, 3.645, 5.285], [7.304, 3.575, 8.378], [9.928, 2.061, 5.665], [6.667, 6.999, 13.414], [10.115, 2.459, 12.043], [4.35, 5.27, 8.694], [6.373, 3.944, 7.084], [3.239, 8.785, 9.972], [0.784, 9.171, 7.452], [3.167, 4.187, 8.574], [0.598, 7.408, 11.756], [9.482, 7.039, 11.766], [6.188, 0.344, 5.555], [8.029, 0.079, 7.4], [1.421, 7.861, 8.138], [10.055, 2.611, 10.447], [2.064, 2.247, 7.326], [4.922, 0.519, 7.907], [6.279, 2.328, 11.53], [10.311, 8.581, 6.315], [8.949, 4.845, 6.066], [3.718, 6.763, 8.773], [6.32, 9.965, 14.327], [4.206, 7.159, 14.491], [8.455, 4.632, 8.92], [4.844, 1.021, 9.45], [1.906, 10.106, 6.769], [2.13, 1.106, 6.192], [7.536, 0.095, 13.487], [5.07, 1.144, 6.407], [5.334, 5.141, 7.425], [4.804, 8.725, 10.468], [4.745, 8.136, 11.981], [6.085, 1.941, 9.966], [7.753, 6.008, 9.452], [7.746, 10.481, 5.794], [3.649, 1.097, 5.609], [9.071, 6.394, 5.561], [5.117, 4.976, 10.072], [4.779, 2.975, 11.93], [9.815, 1.931, 7.294], [0.899, 1.515, 5.194], [6.328, 1.099, 16.688], [9.45, 4.824, 7.623], [9.256, 0.728, 8.233], [8.181, 7.773, 7.721], [7.981, 8.925, 5.355], [4.745, 5.552, 12.54], [6.936, 3.866, 11.667], [8.751, 1.072, 5.077], [3.7, 5.966, 15.559], [5.955, 7.983, 9.545], [1.063, 2.804, 9.744], [1.444, 8.158, 15.703], [7.192, 9.245, 22.494], [6.073, 9.531, 16.268], [8.942, 6.661, 21.395], [5.439, 1.409, 21.392], [3.705, 5.45, 18.774], [5.439, 6.658, 21.396], [10.243, 8.702, 18.103], [6.989, 4.942, 18.844], [9.555, 5.046, 14.403], [0.483, 6.508, 15.026], [7.569, 9.568, 17.767], [1.938, 0.04, 22.863], [0.328, 6.283, 17.177], [0.194, 5.252, 20.915], [1.931, 6.569, 19.282], [0.191, 9.247, 22.494], [1.939, 6.659, 21.399], [0.187, 0.001, 20.91], [2.179, 4.198, 18.319], [5.125, 4.17, 18.167], [3.688, 10.496, 20.908], [0.19, 3.995, 22.496], [7.191, 2.522, 21.104], [1.938, 2.846, 22.92], [5.532, 6.361, 19.3], [8.566, 7.643, 17.462], [1.871, 1.447, 19.216], [7.229, 3.012, 18.117], [8.941, 8.096, 22.921], [7.774, 5.628, 17.185], [5.439, 0.037, 22.865], [7.231, 0.97, 18.554], [0.191, 7.778, 21.104], [6.71, 7.659, 16.336], [0.624, 0.832, 16.981], [8.938, 0.038, 22.869], [3.61, 0.517, 18.436], [8.941, 1.41, 21.394], [3.69, 9.245, 22.493], [0.301, 0.066, 18.741], [1.94, 8.099, 22.923], [5.365, 1.138, 19.284], [4.314, 9.676, 17.108], [7.192, 10.495, 20.909], [3.689, 7.771, 21.107], [3.478, 6.639, 17.083], [2.154, 9.507, 18.654], [0.803, 2.799, 15.119], [5.731, 3.051, 16.563], [0.19, 2.529, 21.101], [1.447, 2.622, 17.038], [8.898, 6.287, 19.231], [7.191, 7.772, 21.105], [8.937, 5.287, 22.866], [1.685, 7.892, 17.602], [9.083, 1.123, 19.27], [9.154, 7.412, 15.567], [5.44, 2.845, 22.918], [3.686, 5.244, 20.913], [0.303, 5.088, 18.754], [3.544, 2.01, 17.01], [7.188, 5.246, 20.91], [3.689, 2.522, 21.105], [5.438, 5.287, 22.868], [3.689, 3.994, 22.496], [8.942, 2.846, 22.922], [1.937, 1.411, 21.39], [7.211, 3.544, 15.239], [5.44, 8.097, 22.919], [7.19, 3.993, 22.494], [1.94, 5.288, 22.875], [10.278, 3.486, 17.84], [7.465, 5.844, 15.033], [8.66, 0.821, 14.384], [0.23, 9.026, 11.505], [2.066, 10.292, 13.966], [2.237, 5.409, 15.17], [4.854, 4.814, 15.593], [2.101, 4.04, 12.533], [9.398, 2.838, 14.263]]}, "structure_after_r2SCAN": {"cell_angstrom": [10.5, 10.5, 28.0], "elements": "Si O Si Si Si O O O O Si O O Si O O O O O Si O O Si O O Si Si O Si O Si O O O O Si O O Si O Si O O O Si Si O Si Si Si O Si O O O Si O O O O O O O O Si O O O O O Si O O O Hf Hf Hf Hf Hf Hf O Hf O Hf O O O O O Hf Hf O O O O Hf O O O Hf O O O O O Hf O O O O Hf Hf Hf Hf O O O O O O O O Hf O Hf O O O Hf O O O O Hf O O O O Hf O Hf O O Hf O O Ce O O Cs O O Cs Ce", "tags": "111101100011101111100011001001100010010001111001001111000110010000110111121221211111212122211222211112121211212212112211112112211122112222221222111111111", "positions_angstrom": [[9.275, 8.581, 11.489], [8.587, 9.542, 12.532], [5.542, 7.058, 13.019], [2.432, 7.518, 9.347], [8.864, 7.868, 6.236], [7.221, 1.281, 12.311], [1.584, 6.696, 10.465], [5.533, 2.681, 6.574], [7.373, 4.471, 5.934], [2.384, 2.802, 8.789], [1.62, 7.153, 13.035], [9.372, 4.018, 10.081], [5.565, 4.462, 11.523], [10.433, 10.126, 8.464], [5.052, 10.31, 10.486], [9.184, 1.424, 9.716], [8.408, 8.54, 10.142], [3.452, 1.823, 9.581], [7.544, 7.569, 9.186], [9.747, 3.645, 5.285], [7.304, 3.575, 8.378], [9.928, 2.061, 5.665], [7.125, 6.99, 13.133], [10.262, 2.506, 12.038], [4.35, 5.27, 8.694], [6.373, 3.944, 7.084], [3.256, 8.723, 10.046], [0.784, 9.171, 7.452], [3.167, 4.187, 8.574], [0.798, 7.4, 11.716], [9.695, 7.024, 11.903], [6.188, 0.344, 5.555], [8.029, 0.079, 7.4], [1.421, 7.861, 8.138], [10.097, 2.614, 10.452], [2.064, 2.247, 7.326], [4.922, 0.519, 7.907], [6.457, 2.328, 11.426], [10.311, 8.581, 6.315], [8.949, 4.845, 6.066], [3.718, 6.763, 8.773], [6.69, 10.108, 14.251], [4.815, 7.24, 14.45], [8.467, 4.613, 8.924], [4.854, 1.027, 9.444], [1.906, 10.106, 6.769], [2.13, 1.106, 6.192], [7.887, 0.229, 13.381], [5.07, 1.144, 6.407], [5.334, 5.141, 7.425], [4.861, 8.717, 10.434], [4.997, 8.122, 11.925], [6.14, 1.901, 9.896], [7.753, 5.983, 9.451], [7.746, 10.481, 5.794], [3.649, 1.097, 5.609], [9.071, 6.394, 5.561], [5.098, 4.961, 10.075], [4.989, 2.954, 11.957], [9.815, 1.931, 7.294], [0.899, 1.515, 5.194], [7.09, 1.228, 16.565], [9.45, 4.824, 7.623], [9.256, 0.728, 8.233], [8.181, 7.773, 7.721], [7.981, 8.925, 5.355], [5.054, 5.556, 12.55], [7.094, 3.868, 11.46], [8.751, 1.072, 5.077], [4.348, 6.028, 15.47], [5.985, 8.02, 9.447], [1.08, 2.79, 9.726], [2.206, 8.264, 15.547], [8.013, 9.478, 22.33], [6.745, 9.69, 16.196], [9.763, 6.894, 21.231], [6.26, 1.642, 21.228], [4.509, 5.635, 18.642], [6.261, 6.891, 21.232], [11.008, 8.903, 17.911], [7.788, 5.113, 18.693], [10.206, 5.163, 14.342], [1.175, 6.624, 14.959], [8.304, 9.695, 17.657], [2.76, 0.272, 22.699], [1.082, 6.479, 17.071], [1.016, 5.485, 20.752], [2.729, 6.765, 19.131], [1.012, 9.48, 22.33], [2.761, 6.892, 21.235], [1.008, 0.234, 20.746], [2.98, 4.383, 18.159], [5.905, 4.306, 18.123], [4.51, 10.729, 20.744], [1.012, 4.228, 22.332], [8.013, 2.755, 20.94], [2.759, 3.078, 22.756], [6.342, 6.558, 19.122], [9.317, 7.83, 17.324], [2.67, 1.654, 19.054], [8.008, 3.17, 17.95], [9.763, 8.329, 22.758], [8.488, 5.836, 17.025], [6.261, 0.27, 22.701], [8.027, 1.128, 18.417], [1.013, 8.01, 20.94], [7.463, 7.842, 16.098], [1.46, 0.993, 16.835], [9.76, 0.271, 22.705], [4.386, 0.677, 18.376], [9.763, 1.642, 21.23], [4.512, 9.478, 22.329], [1.085, 0.238, 18.595], [2.761, 8.332, 22.759], [6.164, 1.35, 19.134], [5.038, 9.772, 17.104], [8.014, 10.728, 20.745], [4.511, 8.004, 20.943], [4.191, 6.772, 16.952], [2.901, 9.676, 18.582], [1.438, 2.891, 14.992], [6.382, 3.17, 16.505], [1.011, 2.762, 20.938], [2.239, 2.804, 16.867], [9.697, 6.476, 19.064], [8.013, 8.005, 20.941], [9.759, 5.52, 22.702], [2.464, 8.085, 17.465], [9.887, 1.316, 19.1], [9.893, 7.588, 15.421], [6.262, 3.078, 22.755], [4.508, 5.477, 20.749], [1.122, 5.264, 18.616], [4.376, 2.179, 16.888], [8.009, 5.479, 20.747], [4.511, 2.755, 20.941], [6.26, 5.52, 22.704], [4.51, 4.227, 22.332], [9.763, 3.079, 22.758], [2.759, 1.644, 21.227], [7.883, 3.734, 15.111], [6.262, 8.329, 22.755], [8.012, 4.226, 22.33], [2.761, 5.521, 22.711], [11.086, 3.675, 17.662], [8.157, 6.082, 14.846], [9.016, 0.961, 14.264], [0.394, 8.964, 11.314], [2.322, 10.425, 13.733], [2.888, 5.454, 15.078], [5.496, 4.883, 15.539], [2.309, 4.114, 12.365], [9.906, 2.946, 14.362]]}, "run_times": ["melt and quench of 2 cells with the learned potential PET-MAD, 64 runs (153 atoms): 3,071 to 5,132 s each on 4 vCPUs (AMD EPYC, Intel Xeon).", "r²SCAN relaxation, 125 runs (153 atoms): 310 to 4,930 s each on 16 vCPUs (AMD EPYC, Intel Xeon).", "HSE06 single point, 4 runs (153 atoms): 398 to 984 s each on 16 vCPUs (AMD EPYC, Intel Xeon).", "r²SCAN relaxation, with no result as it passed its time limit: 21,604 s on 16 vCPUs (AMD EPYC)."]}